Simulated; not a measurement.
{"formula": "CaCuP", "space_group": "I4_1md", "property": "relaxed structure and formation energy", "method": {"name": "r²SCAN", "program": "dft", "known_error": "On compounds other than oxides and halides in our tests, it missed measured formation enthalpies by 0.06 eV per atom and volumes by 1.6% on average. Its competing phases and elements may have used any of our builds. Put on one zero, their energies agreed within 0.13 meV per atom in nine of ten, but about one magnetic run in fifty ended in another state."}, "notes": ["A learned potential took the relaxation's first steps, and DFT finished it. No distortion of lower symmetry was looked for, except any that an order of spins or orbitals brings, so the crystal may be unstable against one.", "The hull is built from a list of measured and predicted phases of these elements, in the same method. Most of those were relaxed by a learned potential and then loosely by DFT, which in a few left the potential's cell as it was.", "In our tests the cohesive energies of 22 transition metals missed by 0.4 eV per atom on average, and a compound carries its elements' errors in proportion.", "The states at the Fermi level are averaged over about 0.1 eV.", "The formation energy is relative to fcc Ca, fcc Cu and black P (measured enthalpies usually start from red P or else from white P, which lies higher)."], "caution": "Some of these results are doubtful; see the notes after them.", "values": {"formation_energy_eV_per_atom": -0.937, "energy_above_hull_meV_per_atom": 60, "cohesive_energy_eV_per_atom": 4.06, "band_gap_eV": 0.0, "states_at_fermi_level_per_eV_per_atom": 0.26, "unenhanced_sommerfeld_coefficient_mJ_per_K2_per_mol_of_atoms": 0.62, "density_g_per_cm3": 4.04, "volume_Å3_per_atom": 18.45, "magnetic_order": "none", "dimensions_of_bonding": 3, "is_polar": true, "nearest_neighbours_Å": {"Cu–P": 2.3, "Ca–P": 3.04}, "neighbours": {"Ca": "6 P (2 at 3.04 and 4 at 3.06 Å) and 6 Cu (2 at 3.04 and 4 at 3.06 Å) [CaP₆ trigonal prism]", "Cu": "3 P (2 at 2.30 and 1 at 2.31 Å) [CuP₃ trigonal plane]", "P": "3 Cu (2 at 2.30 and 1 at 2.31 Å) and 6 Ca (2 at 3.04 and 4 at 3.06 Å)"}, "shortest_distances_of_other_pairs_Å": {"Ca–Ca": 3.98, "Cu–Cu": 3.98}, "lowest_mixture_of_other_formulas": [{"formula": "Ca4P3", "space_group": "Pbam", "share_of_atoms": 0.467, "formation_energy_eV_per_atom": -1.341, "structure_is_by_analogy": true}, {"formula": "CaCu4P2", "space_group": "P4_2/mnm", "share_of_atoms": 0.467, "formation_energy_eV_per_atom": -0.514, "structure_is_from": "the Materials Project"}, {"formula": "Cu", "share_of_atoms": 0.067}], "energy_above_that_mixture_meV_per_atom": -71}, "measured": ["Measured on CaCuP (hexagonal, planar Cu-P sheets, P63/mmc): band gap 0.9 eV (film, optical transmission and reflection).", "Measured on CaCuP (hexagonal, planar Cu-P sheets, P63/mmc): optical gap 2.5 eV (film, optical transmission and reflection)."], "structure": {"cell": {"a": 4.009, "c": 13.776}, "sites": [["Ca", "4a", 0, 0, 0], ["Cu", "4a", 0, 0, 0.4162], ["P", "4a", 0, 0, 0.5841]], "relaxed_in": "r²SCAN", "before_relaxation": {"source": "a calculated one from the Alexandria database", "space_group": "I4_1md", "cell": {"a": 4.029, "c": 13.876}, "sites": [["Ca", "4a", 0, 0, 0], ["Cu", "4a", 0, 0, 0.4166], ["P", "4a", 0, 0, 0.5842]]}}, "notes_on_the_results": {"notes": ["Through its 6 P, Ca shares faces with 2 Ca, edges with 6 Ca and 6 Cu, and corners with 12 Ca (Ca–P–Ca 136°) and 6 Cu. Through its 3 P, Cu shares edges with 6 Ca, and corners with 6 Ca and 6 Cu (Cu–P–Cu 119 to 121°).", "The crystal lies 60 meV per atom above another structure of this formula, one from the Materials Project in space group P6_3/mmc. That structure has a formation energy of −0.997 eV per atom and 18.4 Å³ per atom, and is listed with 6 atoms in its primitive cell. On its own mesh of k-points, that structure's gap is zero in r²SCAN.", "No lower state came from starting with parallel spins.", "It has no gap, as the valence and conduction bands overlap, by at least 0.26 eV."]}, "run_times": {"relaxation_and_ground_state": ["The learned potential PET-MAD, first guess at the structure, which DFT may not use (6 atoms): 14 s on 4 vCPUs (AMD EPYC).", "r²SCAN single point, 5 runs (6 atoms): from 9 s (288 k-points, light settings) to 17 s (800 k-points) on 4 vCPUs (Intel Xeon), summing to 63 s.", "r²SCAN relaxation (6 atoms, 400 k-points, 3 steps): 17 s on 4 vCPUs (Intel Xeon).", "r²SCAN single point with band energies, 3 runs (6 atoms, 400 k-points): from 12 s (bands at 11 k-points) to 25 s (bands at 184 k-points) on 4 vCPUs (Intel Xeon), summing to 50 s.", "r²SCAN single point with band energies (6 atoms, 400 k-points, bands at 626 k-points): 11 s on 16 vCPUs (AMD EPYC).", "Together these used 13 vCPU-minutes."]}}